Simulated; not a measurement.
{"formula": "Ta5Ru6Al", "space_group": "Immm", "property": "relaxed structure and formation energy", "method": {"name": "r²SCAN", "program": "dft", "known_error": "On alloys and other crystals with few anions or none in our tests, it missed measured formation enthalpies by 0.05 eV per atom and volumes by 1.5% on average. Its competing phases and elements may have used any of our builds. Put on one zero, their energies agreed within 0.13 meV per atom in nine of ten, but about one magnetic run in fifty ended in another state."}, "notes": ["A learned potential took the relaxation's first steps, and DFT finished it. No distortion of lower symmetry was looked for, except any that an order of spins or orbitals brings, so the crystal may be unstable against one.", "The values with spin–orbit coupling rest on a further run, with no atom moved. All the others leave it out.", "The hull is built from a list of measured and predicted phases of these elements, in the same method. Most of those were relaxed by a learned potential and then loosely by DFT, which in a few left the potential's cell as it was.", "In our tests the cohesive energies of 22 transition metals missed by 0.4 eV per atom on average, and a compound carries its elements' errors in proportion.", "The states at the Fermi level are averaged over about 0.1 eV.", "A label such as Ta1 counts that element's sites, in the structure's order.", "The formation energy is relative to bcc Ta, hcp Ru and fcc Al.", "Our list of phases has no other structure of this formula, so none was compared."], "structure": {"cell": {"a": 4.332, "b": 6.559, "c": 12.923}, "sites": [["Ta", "2a", 0, 0, 0], ["Ta", "4i", 0, 0, 0.331], ["Ta", "4j", 0.5, 0, 0.1543], ["Ru", "4h", 0, 0.2288, 0.5], ["Ru", "8l", 0, 0.2615, 0.1677], ["Al", "2d", 0.5, 0, 0.5]], "relaxed_in": "r²SCAN", "before_relaxation": {"source": "a calculated one from the Alexandria database", "space_group": "Immm", "cell": {"a": 4.354, "b": 6.617, "c": 12.998}, "sites": [["Ta", "2a", 0, 0, 0], ["Ta", "4i", 0, 0, 0.3307], ["Ta", "4j", 0.5, 0, 0.1549], ["Ru", "4h", 0, 0.2293, 0.5], ["Ru", "8l", 0, 0.2616, 0.1674], ["Al", "2d", 0.5, 0, 0.5]]}}, "values": {"formation_energy_eV_per_atom": -0.503, "energy_above_hull_meV_per_atom": 61, "cohesive_energy_eV_per_atom": 7.27, "band_gap_eV": 0.0, "states_at_fermi_level_per_eV_per_atom": 0.64, "unenhanced_sommerfeld_coefficient_mJ_per_K2_per_mol_of_atoms": 1.52, "density_g_per_cm3": 13.91, "volume_Å3_per_atom": 15.3, "magnetic_order": "none", "formation_energy_with_spin_orbit_eV_per_atom": -0.511, "band_gap_with_spin_orbit_eV": 0.0, "states_at_fermi_level_with_spin_orbit_per_eV_per_atom": 0.63, "dimensions_of_bonding": 3, "is_polar": false, "nearest_neighbours_Å": {"Ru–Al": 2.63, "Ta–Ru": 2.65}, "neighbours": {"Ta1": "8 Ru (4 at 2.76 and 4 at 2.80 Å) and 4 Ta at 2.94 Å", "Ta2": "8 Ru (2 at 2.65, 4 at 2.67 and 2 at 2.72 Å), 2 Al at 3.08 Å and 4 Ta (2 at 3.15 and 2 at 3.29 Å)", "Ta3": "8 Ru (2 at 2.67, 4 at 2.77 and 2 at 2.78 Å) and 6 Ta (2 at 2.94, 2 at 3.15 and 2 at 3.29 Å)", "Ru1": "2 Al at 2.63 Å, 6 Ta (2 at 2.65, 2 at 2.67 and 2 at 2.80 Å) and 5 Ru (1 at 3.00 and 4 at 3.06 Å)", "Ru2": "7 Ta at 2.67 to 2.78 Å, 1 Al at 2.67 Å and 5 Ru (2 at 3.04, 2 at 3.06 and 1 at 3.13 Å)", "Al": "8 Ru (4 at 2.63 and 4 at 2.67 Å) and 4 Ta at 3.08 Å"}, "lowest_mixture_of_other_formulas": [{"formula": "TaRu", "space_group": "P2/m", "share_of_atoms": 0.667, "formation_energy_eV_per_atom": -0.429, "structure_is_from": "our own calculations"}, {"formula": "Ru2TaAl", "space_group": "Fm-3m", "share_of_atoms": 0.333, "formation_energy_eV_per_atom": -0.833, "structure_is_from": "the Materials Project"}], "energy_above_that_mixture_meV_per_atom": 61}, "notes_on_the_results": {"notes": ["No lower state came from starting with parallel or opposed spins."]}, "run_times": {"relaxation_and_ground_state": ["The learned potential PET-MAD, first guess at the structure, which DFT may not use (12 atoms): 16 s on 4 vCPUs (AMD EPYC).", "r²SCAN single point, 8 runs (12 atoms): from 12 s (192 k-points, light settings) to 39 s (192 k-points, spin-polarised, light settings) on 4 vCPUs (AMD EPYC), summing to 3.3 min.", "r²SCAN single point, 3 runs (spin-polarised, light settings): from 14 s (12 atoms, 192 k-points) to 31 s (24 atoms, 96 k-points) on 16 vCPUs (AMD EPYC), summing to 76 s.", "r²SCAN relaxation (12 atoms, 192 k-points, 6 steps): 13 s on 16 vCPUs (AMD EPYC).", "r²SCAN single point with band energies (12 atoms, 243 k-points, bands at 193 k-points): 17 s on 16 vCPUs (AMD EPYC).", "r²SCAN single point with density of states (12 atoms, 135 k-points, 1,080-point k-mesh for the density of states): 11 s on 16 vCPUs (AMD EPYC).", "r²SCAN+SOC single point with density of states (12 atoms, 135 k-points, 1,080-point k-mesh for the density of states): 36 s on 16 vCPUs (AMD EPYC).", "Together these used 55 vCPU-minutes."]}}